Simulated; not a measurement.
{"formula": "V3S4", "space_group": "P6_3/m", "property": "magnetic moments under pressure", "method": {"name": "r²SCAN, from cells of slightly less and more volume with the shape and atoms relaxed, at 0 K", "program": "dft", "known_error": "In our tests of r²SCAN on three strongly magnetic metals, the net moment's fall with pressure was within 12% of the measured one in two of them, but three times too small in YFe₂, and in 29 crystals whose d ln m/d ln V was 1 or more, another meta-GGA found no magnetic order in half, and typically differed by a factor of two in the rest."}, "notes": ["r²SCAN can give V, Cr or Mn moments that are too large, or that the real metal lacks, and may then make it far too soft. In one test, on ten metals in which a third or more of the atoms were of those elements and had at least 1 μB, three bulk moduli were 24 to 43% below the measured ones, and the rest within 18%.", "The remaining notes are on the crystal's structure and ground state.", "A real form can lie above another if it is made at high pressure or temperature. DFT can also misrank two forms, as r²SCAN puts rutile above anatase, and hcp Co above bcc.", "r²SCAN can give a metal moments that are too large, or that the real one lacks, and can choose the wrong order.", "r²SCAN's large moments on V made several metals' volumes over 5% too large in our tests."], "caution": "The crystal's structure or ground state is in some doubt; see the notes after the results.", "values": {"log_moment_slope_with_log_volume": 0.87, "hydrostatic_bulk_modulus_GPa": 57.2}, "structure": {"cell": {"a": 9.297, "c": 3.442}, "sites": [["V", "6h", 0.4857, 0.1306, 0.25], ["S", "2c", "1/3", "2/3", 0.25], ["S", "6h", 0.3551, 0.3091, 0.25]], "relaxed_in": "r²SCAN", "starting_structure": "a measured one from the Crystallography Open Database"}, "ground_state": {"method": "r²SCAN", "program": "dft", "energy_above_hull_meV_per_atom": 47, "magnetic_order": "antiferromagnetic"}, "notes_on_the_results": {"notes": ["With 2% less and more volume (steps of 0.02 in ln V), and the shape and atoms relaxed, in the same magnetic order, the pressure changes by +1.18 and −1.10 GPa, which is a bulk modulus of 57.2 GPa. Each 1% of volume changes a by 0.36% and c by 0.28%.", "The integral of the spin density's size, which is 0.91 μB per atom, changes by −1.81% when squeezed and by +1.67% when stretched, so d ln m/d ln V is 0.87.", "The remaining notes are on the crystal's structure and ground state.", "Its volume ends 8% larger than in the measured structure from which it began, which is beyond the usual error.", "The crystal lies 47 meV per atom above another structure of this formula, a measured one (COD 1537894) in space group C2/m.", "A non-collinear magnetic order, of which none was calculated, is likely to be lower.", "In its magnetic order, a distortion strains the crystal by up to 0.8% and shifts atoms by up to 0.04 Å, which is averaged out in the structure that is given.", "The ground state's bands, in r²SCAN, touch or overlap only slightly, and that functional can close a real gap."]}, "run_times": {"this_property": ["r²SCAN relaxation in a fixed cell, 9 runs (28 atoms, 175 k-points, spin-polarised): from 2.7 min (1 step) to 9.3 min (3 steps) on 16 vCPUs, summing to 44 min."]}}